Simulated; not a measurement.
{"step": "HiPr-amd* → iPr-amd* + H*", "abbreviations": {"HiPr-amd": "N,N'-diisopropylacetamidine, C8H18N2", "iPr-amd": "N,N'-diisopropylacetamidinate, C8H17N2"}, "face": "NiSi₂(111)", "about": "Part of a network of reactions for the thermal atomic layer deposition of NiSi2 on itself. The slab was cut from the crystal at rev-vdW-DF2's lattice (a = 5.437 Å), and is 10.9 Å thick, with its lowest 50% of atoms held and Si outermost. In rev-vdW-DF2 it had the lowest surface energy of 18 endings of 9 low-index faces that aren't polar, each in its smallest cell, at chemical potentials midway between those of the film's equilibria with its two neighbouring solids. In rev-vdW-DF2's tests of this slab with Cl, CO and an adatom, a finer k-mesh than the energies' moved an energy of adsorption by up to 0.02 eV (2.5%), a wider cell (where the site was the same) by 0.009 eV (1.1%), and more held layers by 0.01 eV (1.2%), where the percentages are of those energies' mean size.", "method": "Plane-wave PAW DFT in our DFT code. rev-vdW-DF2 made the structures and vibrations, from starts that learned potentials proposed, and r²SCAN+rVV10, optB88-vdW and RPBE are single points on those structures. optB88-vdW is close kin to rev-vdW-DF2, so their agreement shows little, and RPBE has no dispersion, so it binds large fragments too weakly. A star marks what is adsorbed. Each fragment is alone in its cell on a clean face, where a film that grows is crowded and rough. Energies are electronic, with no zero-point energy unless they say so. The slab is Ni48Si96, with its lowest 72 atoms held, in a cell of 1.54 nm² by 30 Å, with a dipole correction. Its k-mesh is 2×2 shifted for structures and 2×2 shifted for energies, which are extrapolated from a Gaussian smearing of 0.2 eV. Each energy had a search for lower electronic states. rev-vdW-DF2's also tested for a magnet, and the other methods have spin only where it found one. Wavenumbers are with the slab held still, so by the reduced mass the stretch of a bond to one of its atoms is too low, by up to about half where that atom is much the lighter. Reactants and products are each at their lowest found, and apart, from runs that aren't among those timed here. Free molecules and solids were relaxed in rev-vdW-DF2 too, in cells and meshes of their own, and each method has one cutoff for them and the slab. Atoms count as bonded within 1.22 times the sum of their covalent radii plus 0.1 Å, and hollows of different stacking aren't told apart.", "search": "The learned potential PET-MAD began 18 scans and 40 guesses with the bonds half made, and refined the lowest, which it also tried at 24 other places. Another learned potential climbed from 32 copies of the lowest tops. DFT tried 3 of the lowest paths, and a lower one may exist. Moves between sites and conformers are taken to be faster than the step. One calculator jumped between all these structures, which is the likely cause of any warning on its trajectory's energy.", "known_errors": ["Against 15 barriers of small molecules on Ru, Rh, Ir and NiAl, derived from measurements (three are those of functionals that match molecular beams, one of them RPBE), the mean absolute error was 0.41 eV (46% of the mean size) in rev-vdW-DF2, 0.50 (55%) in r²SCAN+rVV10, 0.35 (39%) in optB88-vdW and 0.16 (18%) in RPBE. On average rev-vdW-DF2 put the 7 from the gas 0.56 eV (77%) too low, the 5 splittings on the surface 0.29 eV (31%) too low and the 3 recombinations 0.28 eV (22%) too high. In rev-vdW-DF2, 29 differences between them of over 0.2 eV (0.87 on average) were 58% off, and 86% had the right sign. So rev-vdW-DF2 missed our pass mark (0.2 eV and 25%, with differences under 50% off and 85% right in sign). RPBE met it. Trends between faces are barely tested. No measured case had a halogen, a precursor or a large ligand, or was on Mo or a silicide.", "A random 162 steps were searched again on PET-MAD alone, about three times as hard and from another seed. In rev-vdW-DF2 its top was over 0.1 eV lower (about 14% of a typical barrier) in 24, and that much higher in 11. Only 10 of the lower ones were converged saddles that lead to the products, and those were at most 0.5 eV lower.", "As a test of the program alone, VASP made r²SCAN+rVV10 single points on the same structures for 1099 steps of smaller fragments without spin. Its barriers differed from our DFT code's by a mean 0.004 eV (0.6% of their mean size), and by at most 0.03."], "outcome": "The top is a saddle that was converged on DFT's forces, with a negative curvature along its mode. DFT relaxations from its two sides gave the structures before and after it. Those could stop at 0.05 eV/Å, so either may be a shelf and no true minimum.", "top_above_the_reactants_eV": {"rev-vdW-DF2": 0.8, "r²SCAN+rVV10": 0.82, "optB88-vdW": 0.77, "RPBE": 0.87, "range": "0.10 eV, 12% of their mean size (0.05 eV without RPBE)"}, "top_above_the_free_molecule_eV": {"rev-vdW-DF2": -0.63, "r²SCAN+rVV10": -0.77, "optB88-vdW": -0.77, "RPBE": 0.93, "range": "1.70 eV, 219% of their mean size (0.14 eV without RPBE)", "signs": "differ, but only by RPBE's"}, "reaction_energy_eV": {"rev-vdW-DF2": -0.17, "r²SCAN+rVV10": -0.28, "optB88-vdW": -0.23, "RPBE": 0.0, "range": "0.28 eV, 165% of their mean size (0.11 eV without RPBE)", "signs": "too near zero to tell"}, "rates": {"about": "By transition-state theory, at kT/h over the highest in free energy of the top and the two sides, with no tunnelling, diffusion or count of equivalent paths. Where two fragments meet, a constant is per site, and is to be multiplied by both coverages. The adsorbate's atoms vibrate harmonically on a rigid slab, with imaginary modes and those under 50 cm⁻¹ raised to that, which understates the entropy of what is loosely bound.", "°C": [200, 300, 400], "forward": {"rev-vdW-DF2_zero_point_change_to_the_top_eV": -0.23, "rev-vdW-DF2_prefactor_over_the_top_at_300_°C_per_s": "5.1e+12", "log10_rate_constant_per_s": {"rev-vdW-DF2": [6.6, 7.7, 8.5], "r²SCAN+rVV10": [6.4, 7.6, 8.4], "optB88-vdW": [6.9, 8.0, 8.7], "RPBE": [5.9, 7.1, 8.0], "range": [1.0, 0.9, 0.7], "range_without_RPBE": [0.5, 0.4, 0.3]}}, "backward": {"rev-vdW-DF2_zero_point_change_to_the_top_eV": -0.11, "rev-vdW-DF2_prefactor_over_the_top_at_300_°C_per_s": "1.3e+13", "log10_rate_constant_per_s": {"rev-vdW-DF2": [3.9, 5.6, 6.7], "r²SCAN+rVV10": [2.6, 4.5, 5.8], "optB88-vdW": [3.5, 5.3, 6.5], "RPBE": [5.0, 6.4, 7.5], "range": [2.4, 1.9, 1.7], "range_without_RPBE": [1.3, 1.1, 0.9]}}, "from_the_gas": {"about": "Of an ideal gas that is trapped at every collision, and then either leaves or takes this step, on 15 sites a nm².", "collisions_per_site_and_s_at_10_Pa": [6800.0, 6200.0, 5700.0], "log10_chance_per_collision": {"rev-vdW-DF2": [0.0, -0.2, -0.8], "r²SCAN+rVV10": [0.0, 0.0, -0.1], "optB88-vdW": [0.0, 0.0, -0.1], "RPBE": [-15.1, -13.5, -12.4], "range": [15.1, 13.5, 12.3], "range_without_RPBE": [0.0, 0.2, 0.7]}}}, "in_rev-vdW-DF2": {"apart": {"HiPr-amd*": "N to 1 Si", "iPr-amd*": "N to 1 Si (×2)", "H*": "H to 1 Si"}, "along_the_path": {"before": {"eV_against_the_top_on_the_structures_mesh": -0.53, "parting_N17–H18_Å": 1.03, "bonded": "N to 1 Si"}, "top": {"eV_against_the_top_on_the_structures_mesh": 0.0, "parting_N17–H18_Å": 1.46, "bonded": "N to 1 Si; H to 1 Si"}, "after": {"eV_against_the_top_on_the_structures_mesh": -0.31, "parting_N17–H18_Å": 2.64, "bonded": "N to 1 Si; H to 1 Si"}}, "at_the_top": {"bonds_to_the_slab_Å": {"N6–Si(s)": [1.77], "H18–Si(s)": [1.71]}, "own_bonds_Å": {"C1–C5": 1.5, "C5–N6": 1.42, "N6–C7": 1.49, "C7–C9": 1.53, "C7–C13": 1.52, "C5–N17": 1.3, "N17–C19": 1.47, "C19–C21": 1.53, "C19–C25": 1.53}, "bader_charge_e": -0.72, "bader_charges_e": {"C1": 0.0, "C5": 0.97, "N6": -1.41, "C7": 0.33, "C9": 0.02, "C13": 0.02, "N17": -1.07, "C19": 0.34, "C21": 0.03, "C25": 0.02}, "work_function_eV": {"clean": 4.74, "with_it": 3.96}, "largest_move_of_a_slab_atom_Å": 0.14, "wavenumbers_cm-1": "1009i 40 50 66 77 79 98 119 144 159 196 205 220 234 239 252 271 288 315 382 402 412 453 499 525 589 666 794 827 867 887 898 905 915 932 939 962 991 1009 1065 1099 1105 1120 1124 1151 1154 1204 1279 1295 1314 1342 1345 1350 1352 1364 1370 1398 1406 1423 1428 1431 1433 1443 1447 1450 1457 1564 2872 2887 2918 2932 2937 2941 2951 2963 2996 3003 3007 3009 3012 3016 3020 3028 3029", "structure_Å": "C1 0.00 0.00 2.86; H2 0.89 0.62 3.05; H3 0.23 -0.72 2.06; H4 -0.21 -0.61 3.76; C5 -1.22 0.80 2.49; N6 -2.26 0.10 1.83; C7 -3.39 -0.39 2.68; H8 -4.11 -0.80 1.94; C9 -2.97 -1.55 3.59; H10 -3.86 -2.00 4.05; H11 -2.31 -1.20 4.41; H12 -2.44 -2.32 3.02; C13 -4.10 0.72 3.44; H14 -5.01 0.31 3.91; H15 -3.46 1.14 4.24; H16 -4.39 1.54 2.77; N17 -1.41 2.05 2.77; H18 -1.97 2.82 1.66; C19 -0.45 2.83 3.56; H20 0.57 2.65 3.19; C21 -0.54 2.42 5.03; H22 0.18 3.01 5.63; H23 -1.55 2.62 5.42; H24 -0.32 1.36 5.18; C25 -0.76 4.32 3.40; H26 -1.80 4.53 3.69; H27 -0.09 4.91 4.05; H28 -0.61 4.67 2.37; Si(s) -2.15 -0.26 0.11; Si(s) -2.14 3.44 0.07"}}, "notes": ["Whatever has over nine atoms other than H is in a wider cell than the rest. Each energy is taken against its own cell's clean slab.", "No barrier was sought between the gas and its adsorbed state."], "run_times": ["a search for a fragment's poses with the learned potential PET-MAD (172 atoms): 2,662 s on 16 vCPUs (Intel Xeon).", "a search for a step's saddles with the learned potential PET-MAD (172 atoms): 3,166 s on 16 vCPUs (AMD EPYC).", "rev-vdW-DF2 search for a saddle and its ends in our DFT code, with the learned potential PET-MAD choosing the steps (172 atoms): 1,693 s on 16 vCPUs (AMD EPYC).", "rev-vdW-DF2 relaxation of a slab in our DFT code (144 atoms): 56 s on 16 vCPUs (AMD EPYC).", "rev-vdW-DF2 single point on a slab in our DFT code, with a search for lower electronic states, 3 runs (144 to 172 atoms): 43 to 961 s each on 16 vCPUs (AMD EPYC, Intel Xeon).", "r²SCAN+rVV10 single point on a slab in our DFT code, with a search for lower electronic states, 2 runs (144 to 172 atoms): 229 to 310 s each on 16 vCPUs (AMD EPYC).", "optB88-vdW single point on a slab in our DFT code, with a search for lower electronic states, 2 runs (144 to 172 atoms): 49 to 69 s each on 16 vCPUs (AMD EPYC).", "RPBE single point on a slab in our DFT code, with a search for lower electronic states, 2 runs (144 to 172 atoms): 35 to 70 s each on 16 vCPUs (AMD EPYC, Intel Xeon).", "searches for saddles and their ends with a learned potential, and not DFT (172 atoms): 30 s on one shared H100.", "rev-vdW-DF2 force constants of an adsorbate by finite differences in our DFT code, 5 runs (172 atoms): 2,278 to 5,346 s each on 16 vCPUs (AMD EPYC, Intel Xeon)."]}